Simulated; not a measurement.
{"material": "amorphous SiO₂/largely crystalline HfO₂ with an oxide layer of 75% Dy and 25% B", "family": "dipole layers between amorphous silica and largely crystalline hafnia", "design": {"dopant": "Dy", "codopant": "B", "share": 25}, "added_cations_1e14_per_cm2": {"B": 1.81, "Dy": 5.44}, "method": "Learned potentials made this structure. NEP89 quenched the two films, and PET-MAD relaxed them, and then, with every mass set to 25 u, melted the middle of the stack at 5000 K, held it at 3200 K for 4.5 ps, cooled it to 1400 K in 9 ps and then to 100 K, and relaxed it. r²SCAN in our DFT code at 500 eV (PAW, Γ point, dipole correction) then relaxed it for up to 12 steps, towards 0.12 eV/Å. Atoms tagged 0 stayed where the potentials put them, and those tagged 2 moved as one body. The undoped stacks' and crystalline oxides' values were calculated beforehand in our DFT code, with the same PAW files. A threshold shift is the vacuum step of a blank, which is the same stack with a layer of HfO₂, less this stack's. The learned potential is poor for open 4f shells, so it melted Y in place of Dy, and only the DFT relaxation tells the two apart. There Dy is trivalent, with its 4f electrons held in the core, so their levels are left out of the gap.", "check_against_measurements": "This method missed its check: for six elements, differences between mean shifts were 0.32 V off, where 0.25 was allowed and predicting no change gives 0.44. That supports a large change's direction, and not its size. The other quantities are unchecked. No measured shift was compared for B. Measured with Dy alone, in other stacks: about −0.25 V from a 1 nm cap, of which an unknown share reached the interface (Van Elshocht et al., Journal of Vacuum Science and Technology B 27, 209, 2009).", "limits": "There is no silicon channel, gate metal or fixed charge, and the layer was put at the interface by hand. The potentials have no explicit long-range electrostatics. PET-MAD's energies favour large dipoles more than r²SCAN's do, so it probably exaggerates differences between layers. The slab's free faces can set its gap. The melt's height is fixed by an assumed volume for each oxide, which the added thickness mostly repeats.", "note": "This is one small glass. Its step scatters from glass to glass by 0.6 to 1.2 V, depending on the layer, so only the mean of many is a prediction. A state's shares are as our DFT code divides it among the atoms, and another division would give other shares.", "caution": "Some of these results are doubtful; see the notes after them.", "zero_of_the_shifts": "The blank only adds HfO₂ to HfO₂, which should shift nothing, yet its vacuum step lies 0.26 ± 0.05 V from that of the stack with no layer, for an unknown cause. So the zero of these shifts is unsure by about that much, and those from the blank were mostly more negative than the measured ones. This layer's mean shift is negative from the blank and positive from the stack with no layer, so the calculation doesn't show which way it moves a threshold.", "threshold_shift_of_all_cells_V": {"mean": -0.259, "standard_error": 0.069, "cells": 128, "mean_from_the_stack_with_no_layer": 0.006}, "r2SCAN": {"vacuum_step_hafnia_less_silica_eV": -0.76, "slab_gap_eV": 4.505, "highest_filled_state_shares": {"Si": 0.03, "O": 0.95, "Hf": 0.01, "B": 0.0, "Dy": 0.01}, "lowest_empty_state_shares": {"Si": 0.0, "O": 0.4, "Hf": 0.6, "B": 0.0, "Dy": 0.0}, "threshold_shift_V": -1.382, "largest_force_left_eV_per_angstrom": 0.102, "dopants": {"B": {"effective_coordination_number": 2.48, "oxygen_bond_angstrom": 1.318, "share_of_its_oxygens_on_Si": 0.0, "share_of_its_oxygens_on_Hf": 0.6}, "Dy": {"effective_coordination_number": 4.65, "oxygen_bond_angstrom": 2.206, "share_of_its_oxygens_on_Si": 0.35, "share_of_its_oxygens_on_Hf": 0.45}}, "Si_O_Si_bridges": 44, "oxygens_on_one_Si": 8, "O_O_bonds": 0}, "structure_from_the_learned_potentials": {"cell_angstrom": [10.5, 10.5, 29.0], "elements": "Si Si O O O Si O Si Si O O Si O O Si O O O O O O Si O O Si Si Si Si O O O Si O O O O Si O Si O O O O O Si O O O Si O O Si O Si O O Si O O O Si O Si O O O O O Si O Si O Hf O Hf O O O O O O O O O Hf Hf Hf Hf O O O O O O O Hf Hf Hf O O O O O Hf Hf O O O O Hf O Hf O O O Hf O Hf Hf O Hf O O Hf O O O O Hf Hf Hf O Hf O O O O O Hf O Hf O O O B O Dy O O Dy Dy O O O O Dy B O O O O Dy Dy O", "tags": "11010011101110000100101101000010011000100000001101111100010111110011101111111111112121212122211211222122222122221212212212121221212111212111122211111111111111111111", "positions_angstrom": [[1.885, 4.909, 11.238], [5.778, 7.557, 9.46], [6.332, 1.3, 5.134], [5.801, 3.759, 10.326], [5.314, 8.679, 8.342], [4.929, 1.329, 5.988], [2.864, 0.05, 12.26], [7.457, 3.635, 10.374], [2.152, 9.213, 12.926], [9.841, 3.925, 6.861], [7.929, 4.713, 11.516], [8.869, 1.081, 11.641], [4.283, 2.095, 11.677], [1.359, 10.039, 5.381], [8.41, 9.022, 7.328], [3.289, 8.158, 5.561], [5.456, 6.79, 6.358], [5.762, 4.128, 12.873], [3.045, 9.826, 7.574], [9.927, 9.384, 6.899], [4.51, 6.633, 9.978], [8.284, 3.799, 7.323], [2.286, 1.452, 10.083], [10.025, 7.447, 13.528], [10.483, 0.13, 6.026], [0.071, 7.438, 12.048], [7.74, 1.018, 5.909], [6.879, 6.454, 7.052], [4.402, 2.863, 6.068], [0.426, 1.409, 6.896], [1.206, 9.6, 14.198], [3.821, 6.833, 6.34], [3.861, 0.31, 5.298], [4.412, 2.533, 14.874], [0.947, 6.019, 11.879], [8.003, 7.577, 6.723], [0.567, 2.962, 7.288], [3.082, 6.84, 7.819], [0.911, 2.254, 10.297], [7.867, 2.301, 6.895], [8.279, 9.181, 8.92], [9.19, 0.723, 5.155], [6.716, 6.516, 8.671], [3.444, 5.372, 5.714], [4.472, 10.071, 8.347], [1.948, 3.514, 6.713], [2.196, 3.614, 16.558], [4.329, 10.467, 9.93], [2.856, 9.693, 5.944], [1.264, 1.71, 15.577], [1.208, 3.441, 11.406], [3.477, 5.818, 8.974], [6.668, 8.128, 10.686], [9.533, 4.342, 15.112], [8.104, 3.951, 8.915], [0.556, 2.949, 8.906], [3.469, 4.04, 6.663], [1.16, 8.621, 11.754], [7.447, 10.14, 6.69], [6.953, 6.231, 13.644], [7.321, 4.8, 13.032], [10.265, 1.274, 10.809], [4.832, 3.608, 11.624], [3.472, 4.615, 11.83], [3.98, 4.497, 8.168], [5.157, 0.792, 7.522], [2.146, 5.368, 9.73], [7.833, 2.168, 10.956], [3.461, 0.838, 11.0], [7.414, 4.981, 6.627], [8.214, 8.738, 10.492], [9.355, 7.668, 10.932], [7.583, 6.494, 19.702], [5.855, 0.072, 20.048], [7.627, 1.166, 19.717], [5.305, 7.128, 15.5], [9.207, 5.302, 19.935], [9.466, 2.575, 19.998], [7.477, 2.565, 18.284], [10.498, 7.406, 18.021], [7.527, 5.094, 18.034], [0.571, 4.764, 18.375], [2.344, 9.565, 23.857], [5.891, 7.878, 20.218], [2.342, 2.881, 22.332], [4.121, 1.175, 19.748], [5.842, 8.13, 22.337], [0.453, 6.383, 19.679], [4.092, 6.726, 21.851], [5.842, 2.609, 20.231], [9.344, 9.561, 23.862], [7.592, 9.248, 22.044], [2.342, 1.505, 23.804], [9.22, 7.874, 20.155], [7.402, 7.7, 17.996], [4.094, 0.216, 23.429], [9.315, 9.087, 18.307], [9.203, 3.847, 18.364], [2.343, 6.755, 23.807], [0.593, 9.248, 22.041], [0.595, 6.727, 21.85], [7.52, 10.246, 18.174], [0.592, 3.998, 22.039], [5.842, 2.882, 22.332], [7.594, 0.214, 23.43], [2.34, 4.313, 23.858], [7.591, 6.728, 21.851], [2.317, 2.579, 20.226], [4.091, 1.477, 21.848], [7.593, 5.465, 23.43], [0.595, 1.476, 21.846], [9.343, 2.881, 22.331], [0.384, 4.217, 14.29], [5.844, 4.31, 23.861], [3.32, 5.374, 14.557], [4.092, 5.465, 23.432], [7.594, 1.477, 21.847], [5.863, 9.135, 18.605], [0.593, 5.464, 23.429], [9.343, 6.752, 23.804], [0.651, 1.055, 19.711], [4.093, 3.999, 22.044], [2.286, 7.862, 20.011], [9.343, 8.131, 22.336], [2.415, 0.069, 19.96], [4.096, 9.251, 22.04], [9.343, 1.501, 23.8], [0.672, 10.032, 18.227], [2.344, 8.131, 22.334], [2.478, 9.072, 18.367], [0.594, 0.216, 23.428], [4.042, 5.093, 18.162], [4.091, 6.442, 19.795], [9.364, 0.056, 19.861], [5.842, 9.559, 23.866], [4.17, 10.237, 18.144], [9.343, 4.311, 23.859], [5.844, 5.32, 19.947], [5.827, 3.803, 18.553], [9.309, 5.853, 15.734], [2.4, 3.85, 18.659], [5.844, 1.499, 23.799], [7.593, 3.999, 22.042], [5.84, 6.75, 23.807], [5.123, 3.308, 15.54], [2.164, 8.031, 16.636], [3.567, 6.427, 16.434], [2.349, 5.374, 20.027], [9.147, 1.195, 13.201], [0.225, 7.65, 15.567], [10.159, 0.418, 14.903], [1.026, 2.189, 17.988], [8.284, 10.094, 11.343], [9.446, 9.28, 16.212], [5.822, 4.104, 16.262], [2.343, 3.479, 14.326], [1.43, 2.456, 16.677], [4.281, 7.714, 18.237], [8.206, 4.033, 14.144], [3.312, 8.163, 13.274], [9.437, 3.33, 16.39], [7.183, 6.278, 16.086], [4.699, 6.593, 13.436], [4.15, 2.581, 18.31]]}, "structure_after_r2SCAN": {"cell_angstrom": [10.5, 10.5, 29.0], "elements": "Si Si O O O Si O Si Si O O Si O O Si O O O O O O Si O O Si Si Si Si O O O Si O O O O Si O Si O O O O O Si O O O Si O O Si O Si O O Si O O O Si O Si O O O O O Si O Si O Hf O Hf O O O O O O O O O Hf Hf Hf Hf O O O O O O O Hf Hf Hf O O O O O Hf Hf O O O O Hf O Hf O O O Hf O Hf Hf O Hf O O Hf O O O O Hf Hf Hf O Hf O O O O O Hf O Hf O O O B O Dy O O Dy Dy O O O O Dy B O O O O Dy Dy O", "tags": "11010011101110000100101101000010011000100000001101111100010111110011101111111111112121212122211211222122222122221212212212121221212111212111122211111111111111111111", "positions_angstrom": [[1.847, 4.892, 11.156], [5.762, 7.549, 9.454], [6.332, 1.3, 5.134], [5.763, 3.701, 10.266], [5.314, 8.679, 8.342], [4.929, 1.329, 5.988], [2.74, 0.056, 12.215], [7.416, 3.6, 10.344], [2.011, 9.217, 12.869], [9.841, 3.925, 6.861], [7.851, 4.686, 11.485], [8.829, 1.066, 11.615], [4.216, 2.072, 11.64], [1.359, 10.039, 5.381], [8.41, 9.022, 7.328], [3.289, 8.158, 5.561], [5.456, 6.79, 6.358], [5.656, 4.114, 12.806], [3.045, 9.826, 7.574], [9.927, 9.384, 6.899], [4.492, 6.623, 9.973], [8.284, 3.799, 7.323], [2.257, 1.428, 10.022], [9.908, 7.354, 13.42], [10.483, 0.13, 6.026], [0.002, 7.389, 11.965], [7.74, 1.018, 5.909], [6.879, 6.454, 7.052], [4.402, 2.863, 6.068], [0.426, 1.409, 6.896], [1.018, 9.6, 14.104], [3.821, 6.833, 6.34], [3.861, 0.31, 5.298], [4.171, 2.516, 14.714], [0.917, 5.998, 11.799], [8.003, 7.577, 6.723], [0.567, 2.962, 7.288], [3.082, 6.84, 7.819], [0.89, 2.225, 10.282], [7.867, 2.301, 6.895], [8.279, 9.181, 8.92], [9.19, 0.723, 5.155], [6.716, 6.516, 8.671], [3.444, 5.372, 5.714], [4.472, 10.071, 8.347], [1.948, 3.514, 6.713], [1.954, 3.638, 16.394], [4.306, 10.446, 9.93], [2.856, 9.693, 5.944], [1.108, 1.706, 15.404], [1.204, 3.412, 11.396], [3.457, 5.812, 8.967], [6.639, 8.135, 10.676], [9.344, 4.312, 15.036], [8.104, 3.951, 8.915], [0.556, 2.949, 8.906], [3.469, 4.04, 6.663], [1.053, 8.605, 11.682], [7.447, 10.14, 6.69], [6.801, 6.257, 13.536], [7.184, 4.815, 12.97], [10.245, 1.262, 10.816], [4.77, 3.576, 11.549], [3.441, 4.608, 11.679], [3.98, 4.497, 8.168], [5.157, 0.792, 7.522], [2.085, 5.359, 9.647], [7.797, 2.123, 10.888], [3.403, 0.812, 10.973], [7.414, 4.981, 6.627], [8.19, 8.714, 10.477], [9.303, 7.596, 10.839], [7.313, 6.442, 19.547], [5.581, 0.014, 19.874], [7.356, 1.11, 19.55], [5.07, 7.069, 15.384], [8.94, 5.256, 19.779], [9.209, 2.519, 19.829], [7.221, 2.519, 18.124], [10.281, 7.384, 17.89], [7.262, 5.042, 17.884], [0.313, 4.717, 18.242], [2.069, 9.5, 23.688], [5.623, 7.827, 20.044], [2.067, 2.816, 22.163], [3.846, 1.118, 19.574], [5.566, 8.065, 22.168], [0.204, 6.328, 19.533], [3.817, 6.662, 21.682], [5.575, 2.543, 20.058], [9.069, 9.496, 23.693], [7.317, 9.184, 21.876], [2.066, 1.44, 23.635], [8.942, 7.824, 19.989], [7.14, 7.648, 17.83], [3.819, 0.151, 23.26], [9.055, 9.044, 18.17], [8.942, 3.808, 18.232], [2.068, 6.69, 23.638], [0.318, 9.184, 21.872], [0.32, 6.663, 21.681], [7.257, 10.196, 18.018], [0.317, 3.934, 21.87], [5.567, 2.817, 22.163], [7.318, 0.15, 23.261], [2.065, 4.249, 23.689], [7.316, 6.664, 21.682], [2.05, 2.518, 20.056], [3.816, 1.413, 21.679], [7.318, 5.4, 23.261], [0.32, 1.412, 21.677], [9.068, 2.816, 22.162], [0.166, 4.235, 14.169], [5.569, 4.245, 23.692], [3.12, 5.329, 14.362], [3.817, 5.4, 23.263], [7.319, 1.412, 21.678], [5.586, 9.09, 18.433], [0.318, 5.4, 23.26], [9.068, 6.687, 23.635], [0.395, 1.01, 19.533], [3.818, 3.934, 21.874], [2.012, 7.803, 19.847], [9.068, 8.066, 22.167], [2.14, 0.002, 19.792], [3.821, 9.186, 21.871], [9.068, 1.436, 23.631], [0.405, 10.016, 18.028], [2.069, 8.066, 22.165], [2.208, 9.017, 18.205], [0.318, 0.151, 23.259], [3.79, 5.049, 18.013], [3.832, 6.395, 19.634], [9.107, 0.008, 19.699], [5.567, 9.494, 23.697], [3.892, 10.193, 17.976], [9.068, 4.247, 23.69], [5.58, 5.263, 19.794], [5.565, 3.751, 18.399], [9.116, 5.804, 15.692], [2.146, 3.813, 18.509], [5.569, 1.434, 23.63], [7.318, 3.934, 21.873], [5.565, 6.685, 23.638], [4.882, 3.283, 15.388], [1.935, 7.972, 16.466], [3.318, 6.353, 16.271], [2.099, 5.316, 19.884], [9.042, 1.235, 13.175], [-0.005, 7.595, 15.475], [9.979, 0.385, 14.873], [0.825, 2.15, 17.808], [8.3, 10.053, 11.348], [9.182, 9.197, 16.07], [5.568, 4.097, 16.104], [2.107, 3.444, 14.153], [1.228, 2.454, 16.51], [4.006, 7.671, 18.078], [7.99, 4.03, 14.118], [3.175, 8.174, 13.207], [9.262, 3.254, 16.272], [6.965, 6.238, 15.973], [4.536, 6.579, 13.331], [3.889, 2.535, 18.143]]}, "notes_on_the_results": {"known_limit": "Where our DFT code holds a lanthanide's 4f shell in the core, it uses pslibrary's PAW files with an added f projector. That projector was set by agreement with VASP, so a repeat in VASP isn't wholly independent. "}, "run_times": ["melt and quench of 2 cells with the learned potential PET-MAD, 64 runs (164 atoms): 3,274 to 5,510 s each on 4 vCPUs (AMD EPYC).", "r²SCAN relaxation in our DFT code, 128 runs (164 atoms): 138 to 979 s each on 16 vCPUs (AMD EPYC, Intel Xeon).", "HSE06 single point in our DFT code, 4 runs (164 atoms): 504 to 807 s each on 16 vCPUs (AMD EPYC)."]}